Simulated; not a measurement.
{"formula": "Ba4AgZn", "space_group": "P4/mmm", "property": "orbital make-up of the electronic states", "method": {"name": "r²SCAN+rVV10, with Löwdin's projections of the states", "program": "our DFT code", "known_error": "In our tests on 61 crystals, our DFT code and VASP agreed within 0.05 eV on a centre and 1 point on a share nine times in ten, but another choice of orbitals often changes a share by 10 to 60% of itself, and typically moves a centre by 0.1 eV, or by 0.3 for an early metal's d and 0.7 for a metal's p."}, "notes": ["Our DFT code projects the states on free atoms' orbitals, made orthogonal by Löwdin's method, and our own script averages over energy, so counts and shares are approximate.", "A shell's centre is the mean energy of the middle 80% of its filled states, over all its element's atoms, and its marks are the means around their 10% and 90% points. Its count includes its share of the bonds, so a formally empty shell has one too.", "In our tests against measurement (in arXiv:1505.05245 and arXiv:2007.11150), r²SCAN put the d states of Zn and Cd 1.6 to 3.2 eV too high.", "Energies are from the Fermi level, and states are counted down to −12 eV, or −17 for Ba 5p and Zn 3d. A shell may have gaps between its marks, so its centre is a mean and needn't be a level. Weight in a distant band can pull a mark far out, and the centre too.", "Densities of states are of both spins, and are converged to about 5%, except beside narrow peaks and in dips. Those at the Fermi level are averaged over about 0.1 eV, so beside a steep edge they take in its tail.", "The rest of the states lies in shells that aren't named, such as most elements' outer s, or in no orbital, as between the atoms. Most metals' empty p shells aren't projected on, so their neighbours' counts and shares take in part of that weight.", "The empty d shell of Ba is projected on for the shares, and not for the counts.", "The d shell of Ba is wide enough to take in part of the neighbours' states, so its weight at the Fermi level can be too high.", "These states are calculated without spin–orbit coupling, which would split Ba 5p."], "caution": "The crystal's structure or ground state is in some doubt; see the notes after the results.", "structure": {"cell": {"a": 4.098, "c": 15.245}, "sites": [["Ba", "2g", 0, 0, 0.3747], ["Ba", "2h", 0.5, 0.5, 0.127], ["Ag", "1a", 0, 0, 0], ["Zn", "1d", 0.5, 0.5, 0.5]], "relaxed_in": "r²SCAN+rVV10", "starting_structure": "a calculated one from the Alexandria database"}, "values": {"filled_shells": {"Ba 5p": {"electrons_per_atom": 6.0, "centre_eV": -14.39, "lower_mark_eV": -14.7, "upper_mark_eV": -14.1}, "Ag 4d": {"electrons_per_atom": 9.9, "centre_eV": -4.82, "lower_mark_eV": -4.9, "upper_mark_eV": -4.7}, "Zn 3d": {"electrons_per_atom": 10.0, "centre_eV": -7.16, "lower_mark_eV": -7.2, "upper_mark_eV": -7.1}}, "states_at_the_fermi_level_per_eV_per_atom": 0.95, "mean_states_per_eV_per_atom_in_ranges_from_the_fermi_level": {"−1.5 to 0 eV": 0.75, "−0.3 to 0 eV": 1.01, "0 to 0.3 eV": 0.83, "0 to 1.5 eV": 1.15}, "shares_at_the_fermi_level_percent": {"Ba 5d": 73, "Ag 4d": 1, "the rest": 26}, "states_at_the_fermi_level_per_eV_per_atom_of_its_element": {"Ba 5d": 1.04, "Ag 4d": 0.041, "Zn 3d": 0.007}}, "ground_state": {"method": "r²SCAN+rVV10", "program": "our DFT code", "energy_above_hull_meV_per_atom": 3, "magnetic_order": "ferromagnetic", "kind_of_order_is_decided_in_this_method": false}, "notes_on_the_results": {"notes": ["Within 1.5 eV of the Fermi level the density of states, per eV and atom and averaged over about 0.1 eV, is highest (1.52) at the upper end of that range. Within 1.5 eV of the Fermi level it is lowest (0.13) at the lower end of that range.", "The remaining notes are on the crystal's structure and ground state.", "The magnetic order is undecided, since no order with opposed spins was tried. DFT often gives a metal weak moments that the real one lacks, so this one's may not be real."]}, "run_times": {"this_property": ["Our DFT code, r²SCAN+rVV10 single point with density of states, 4 runs (6 atoms, 1,280-point k-mesh for the density of states, spin-polarised): from 34 s (243 k-points) to 87 s (676 k-points) on 16 vCPUs (AMD EPYC), summing to 4.1 min.", "Of these, the runs added for the analysis of the shells (methods run: r²SCAN+rVV10) used 29 vCPU-minutes.", "Of these, the runs added for the analysis of the Fermi level (methods run: r²SCAN+rVV10) used 37 vCPU-minutes.", "A calculation may also rest on runs that weren't added for it."]}}